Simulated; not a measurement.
{"fragment": "CH3CHCHCH2", "formula": "C4H7", "face": "Ir(100)", "about": "Part of a network of reactions for the thermal atomic layer deposition of Ir on itself. The slab was cut from the crystal at rev-vdW-DF2's lattice (a = 3.859 Å), and is 7.7 Å thick, with its lowest 60% of atoms held. In rev-vdW-DF2 its surface energy is 22% above that of the lowest face that was tried, (111). In rev-vdW-DF2's tests of this slab with Cl, CO and an adatom, a finer k-mesh than the energies' moved an energy of adsorption by up to 0.009 eV (0.5%), a wider cell (where the site was the same) by 0.02 eV (0.9%), and more held layers by 0.06 eV (3.3%), where the percentages are of those energies' mean size. This face is as it was cut. A real clean Ir(100) takes on a denser, nearly hexagonal top layer, which many adsorbates undo, and which wasn't calculated.", "method": "Plane-wave PAW DFT. rev-vdW-DF2 made the structures and vibrations, from starts that learned potentials proposed, and r²SCAN+rVV10, optB88-vdW and RPBE are single points on those structures. optB88-vdW is close kin to rev-vdW-DF2, so their agreement shows little, and RPBE has no dispersion, so it binds large fragments too weakly. A star marks what is adsorbed. Each fragment is alone in its cell on a clean face, where a film that grows is crowded and rough. Energies are electronic, with no zero-point energy unless they say so. The slab is Ir80, with its lowest 48 atoms held, in a cell of 1.19 nm² by 25 Å, with a dipole correction. Its k-mesh is 2×2 shifted for structures and 3×3 shifted for energies, which are extrapolated from a Gaussian smearing of 0.2 eV. Each energy had a search for lower electronic states. rev-vdW-DF2's also tested for a magnet, and the other methods have spin only where it found one. Free molecules and solids were relaxed in rev-vdW-DF2 too, in cells and meshes of their own, and each method has one cutoff for them and the slab. Atoms count as bonded within 1.22 times the sum of their covalent radii plus 0.1 Å, and hollows of different stacking aren't told apart. Wavenumbers are with the slab held still, so by the reduced mass the stretch of a bond to one of its atoms is too low, by up to about half where that atom is much the lighter.", "search": "The learned potential PET-MAD relaxed 112 starts, which were made by docking it at random sites. It then tried 64 changes to the lowest. Another learned potential relaxed 144 more starts. DFT relaxed 4 of the proposed structures.", "known_errors": ["Against 9 binding energies of H, O and small molecules on Ru, Rh and Ir, derived from measurements, the mean absolute error was 0.33 eV (29% of the mean size) in rev-vdW-DF2, 0.49 (43%) in r²SCAN+rVV10, 0.33 (29%) in optB88-vdW and 0.29 (25%) in RPBE. In rev-vdW-DF2, all of them were too strong. RPBE's error is mostly that of NH₃ and two alkanes, which it binds too weakly or not at all. In rev-vdW-DF2, 7 differences between them of over 0.2 eV (0.61 on average) were 25% off, and 100% had the right sign. So rev-vdW-DF2 missed our pass mark (0.2 eV and 25%, with differences under 50% off and 85% right in sign). Trends between faces are barely tested. No measured case had a halogen, a precursor or a large ligand, or was on Mo or a compound.", "A random 75 early fragments were searched again, about three times as hard and from another seed. In rev-vdW-DF2 that found a state over 0.1 eV lower (3% of a mean formation energy) in 6 of them, by at most 0.8 eV. The larger ones among them had had about 50 to 65 starts on PET-MAD, where later ones have 112."], "first_starts_that_became_something_else_on_PET-MAD": {"CH3CHCCH2* + H*": 3, "CH3CHCHCH* + H*": 2, "CH3CCHCH2* + H*": 1, "CH2CHCHCH2* + H*": 1}, "formation_energy_eV": {"reaction": "4 CH4(g) → CH3CHCHCH2* + 4.5 H2(g)", "rev-vdW-DF2": 1.72, "r²SCAN+rVV10": 1.84, "optB88-vdW": 1.73, "RPBE": 3.28, "range": "1.56 eV, 73% of their mean size (0.12 eV without RPBE)", "signs": "agree"}, "in_rev-vdW-DF2": {"bonded": "C to 1 Ir (×3)", "bonds_to_the_slab_Å": {"C1–Ir(s)": [2.13], "C4–Ir(s)": [2.43], "C6–Ir(s)": [2.17]}, "own_bonds_Å": {"C1–C4": 1.45, "C4–C6": 1.43, "C6–C8": 1.51}, "bader_charge_e": 0.0, "bader_charges_e": {"C1": -0.11, "C4": -0.08, "C6": -0.07, "C8": 0.03}, "work_function_eV": {"clean": 5.81, "with_it": 5.02}, "d_band_centre_of_the_bonded_atoms_when_clean_eV": -2.02, "largest_move_of_a_slab_atom_Å": 0.13, "wavenumbers_cm-1": "58 81 108 201 242 282 306 420 462 511 726 844 877 926 971 981 1007 1071 1145 1198 1270 1350 1392 1410 1418 1437 2898 2952 2962 2978 2999 3016 3059", "poses_and_their_eV_above_it_on_the_structures_mesh": [["C to 1 Ir (×3)", 0.0], ["C to 2 Ir; H to 1 Ir; C to 1 Ir (×2)", 0.22]], "structure_Å": "C1 0.00 0.00 2.18; H2 -0.64 -0.77 2.64; H3 1.05 -0.07 2.51; C4 -0.57 1.34 2.18; H5 -1.65 1.40 2.32; C6 0.16 2.57 2.28; H7 1.24 2.45 2.46; C8 -0.45 3.73 3.01; H9 -1.53 3.81 2.81; H10 0.02 4.68 2.71; H11 -0.31 3.61 4.10; Ir(s) -0.13 -0.23 0.07; Ir(s) -0.13 2.57 0.12"}, "run_times": ["a search for a fragment's poses with the learned potential PET-MAD (91 atoms): 1,075 s on 16 vCPUs (Intel Xeon).", "relaxations with a learned potential, and not DFT (91 atoms): 27 s on one shared H100.", "rev-vdW-DF2 relaxation of a slab, 5 runs (80 to 91 atoms): 58 to 862 s each on 16 vCPUs (AMD EPYC, Intel Xeon).", "rev-vdW-DF2 single point on a slab, with a search for lower electronic states, 3 runs (80 to 91 atoms): 29 to 641 s each on 16 vCPUs (AMD EPYC, Intel Xeon).", "r²SCAN+rVV10 single point on a slab, with a search for lower electronic states, 2 runs (80 to 91 atoms): 193 to 315 s each on 16 vCPUs (AMD EPYC, Intel Xeon).", "optB88-vdW single point on a slab, with a search for lower electronic states, 2 runs (80 to 91 atoms): 49 to 67 s each on 16 vCPUs (AMD EPYC).", "RPBE single point on a slab, with a search for lower electronic states, 2 runs (80 to 91 atoms): 46 to 56 s each on 16 vCPUs (AMD EPYC).", "rev-vdW-DF2 force constants of an adsorbate by finite differences in the DFT code, 2 runs (91 atoms): 1,209 to 1,329 s each on 16 vCPUs (AMD EPYC, Intel Xeon)."]}